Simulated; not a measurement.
{"formula": "Sc3Ni4Si4", "space_group": "Immm", "property": "Bader charges", "method": {"name": "r²SCAN, with Bader's analysis of the density", "program": "our DFT code", "known_error": "In our tests on over 100 crystals, our DFT code's and VASP's mean charges of an element differed by 0.01 e in the median, and by about 0.3 e at most, in perchlorates, where our DFT code's match a calculation with all the electrons."}, "notes": ["Sites are numbered by element in the order of the structure's list, and are given only where an element's atoms differ by 0.05 e or more.", "A Bader charge is not an oxidation state: in a salt it's usually smaller, and in an alloy it also counts how the atoms share the space.", "Our own script averages the atoms' charges, and gives any maximum of the density on a bond between two like atoms of a non-metal or metalloid to those atoms.", "Electrons between the atoms, as in an electride, count as an atom's unless the density has a maximum there.", "The remaining notes are on the crystal's structure and ground state.", "A crystal with this formula and space group has been made, but this one began from another, predicted structure, and needn't have the same arrangement of atoms."], "caution": "The crystal's structure or ground state is in some doubt; see the notes after the results.", "values": {"mean_charges_e": {"Sc": 1.61, "Ni": -0.79, "Si": -0.41}, "charges_of_unlike_sites_e": {"Ni1": -0.55, "Ni2": -1.03, "Si1": -0.64, "Si2": -0.19}, "mean_basin_volumes_Å3": {"Sc": 10.6, "Ni": 15.1, "Si": 16.7}}, "structure": {"cell": {"a": 3.436, "b": 3.916, "c": 23.673}, "sites": [["Sc", "2a", 0, 0, 0], ["Sc", "4j", 0.5, 0, 0.3539], ["Ni", "4i", 0, 0, 0.2535], ["Ni", "4j", 0.5, 0, 0.0958], ["Si", "4i", 0, 0, 0.4496], ["Si", "4j", 0.5, 0, 0.1912]], "relaxed_in": "r²SCAN", "starting_structure": "a calculated one from the Alexandria database"}, "ground_state": {"method": "r²SCAN", "program": "our DFT code", "energy_above_hull_meV_per_atom": 63, "magnetic_order": "ferromagnetic", "kind_of_order_is_decided_in_this_method": false}, "notes_on_the_results": {"notes": ["The remaining notes are on the crystal's structure and ground state.", "The crystal lies 63 meV per atom above another structure of this formula, one from the Materials Project in space group Immm too but with its atoms arranged differently.", "The magnetic order is undecided, since the lowest states are too close to rank with confidence. DFT often gives a metal weak moments that the real one lacks, so this one's may not be real."]}, "run_times": {"this_property": ["Our DFT code, r²SCAN single point with Bader charges (11 atoms, 720 k-points, spin-polarised): 1.8 min on 16 vCPUs (Intel Xeon)."]}}